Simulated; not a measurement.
{"fragment": "Al(hfac)Cl", "formula": "AlC5HO2ClF6", "abbreviations": {"hfac": "hexafluoroacetylacetonate, C5HO2F6"}, "face": "θ-CuAl₂(001)", "about": "Part of a network of reactions for the thermal atomic layer deposition of CuAl2 on itself. The slab was cut from the crystal at rev-vdW-DF2's lattice (a = 6.044, c = 4.870 Å), and is 7.1 Å thick, with its lowest 55% of atoms held and Al outermost. In rev-vdW-DF2 it had the lowest surface energy of 29 endings of 9 low-index faces that aren't polar, each in its smallest cell, at chemical potentials midway between those of the film's equilibria with its two neighbouring solids. In rev-vdW-DF2's tests of this slab with Cl, CO and an adatom, a finer k-mesh than the energies' moved an energy of adsorption by up to 0.07 eV (5.8%), a wider cell (where the site was the same) by 0.02 eV (1.8%), and more held layers by 0.10 eV (8.0%), where the percentages are of those energies' mean size. The film is taken to be this form of the crystal, though it may grow in another, or be amorphous.", "method": "Plane-wave PAW DFT. rev-vdW-DF2 made the structures and vibrations, from starts that learned potentials proposed, and r²SCAN+rVV10, optB88-vdW and RPBE are single points on those structures. optB88-vdW is close kin to rev-vdW-DF2, so their agreement shows little, and RPBE has no dispersion, so it binds large fragments too weakly. A star marks what is adsorbed. Each fragment is alone in its cell on a clean face, where a film that grows is crowded and rough. Energies are electronic, with no zero-point energy unless they say so. The slab is Al80Cu30, with its lowest 60 atoms held, in a cell of 1.83 nm² by 25 Å, with a dipole correction. Its k-mesh is 2×2 shifted for structures and 3×3 for energies, which are extrapolated from a Gaussian smearing of 0.2 eV. Each energy had a search for lower electronic states. rev-vdW-DF2's also tested for a magnet, and the other methods have spin only where it found one. Free molecules and solids were relaxed in rev-vdW-DF2 too, in cells and meshes of their own, and each method has one cutoff for them and the slab. Atoms count as bonded within 1.22 times the sum of their covalent radii plus 0.1 Å, and hollows of different stacking aren't told apart. Wavenumbers are with the slab held still, so by the reduced mass the stretch of a bond to one of its atoms is too low, by up to about half where that atom is much the lighter.", "search": "The learned potential PET-MAD relaxed 112 starts, which were made by docking it at random sites. It then tried 96 changes to the lowest. Another learned potential relaxed 144 more starts. DFT relaxed 4 of the proposed structures.", "known_errors": ["Against 9 binding energies of H, O and small molecules on Ru, Rh and Ir, derived from measurements, the mean absolute error was 0.33 eV (29% of the mean size) in rev-vdW-DF2, 0.49 (43%) in r²SCAN+rVV10, 0.33 (29%) in optB88-vdW and 0.29 (25%) in RPBE. In rev-vdW-DF2, all of them were too strong. RPBE's error is mostly that of NH₃ and two alkanes, which it binds too weakly or not at all. In rev-vdW-DF2, 7 differences between them of over 0.2 eV (0.61 on average) were 25% off, and 100% had the right sign. So rev-vdW-DF2 missed our pass mark (0.2 eV and 25%, with differences under 50% off and 85% right in sign). Trends between faces are barely tested. No measured case had a halogen, a precursor or a large ligand, or was on Mo or a compound.", "In all 26 whole reactions that were checked against tabulated enthalpies (of metal halides, carbonyls and RuO₄), all four methods put the way from the gaseous precursor to the film too far uphill, by a mean 1.6 to 1.9 eV a molecule (47% to 57% of the mean size). Their spread doesn't show this error, and how it's shared among the steps is unknown.", "A random 75 early fragments were searched again, about three times as hard and from another seed. In rev-vdW-DF2 that found a state over 0.1 eV lower (3% of a mean formation energy) in 6 of them, by at most 0.8 eV. The larger ones among them had had about 50 to 65 starts on PET-MAD, where later ones have 112."], "first_starts_that_became_something_else_on_PET-MAD": {"Al(CF2C(O)CHC(CF3)O)Cl* + F*": 21, "Al(CF2C(O)CHC(CF3)O)ClF*": 5, "Al(CF2C(O)CHC(CF2)O)ClF* + F*": 3, "Al(hfac)* + Cl*": 2, "others": 10}, "formation_energy_eV": {"reaction": "Al(solid) + HCl(g) + 2 H2O(g) + 5 CH4(g) + 6 HF(g) → Al(hfac)Cl* + 15 H2(g)", "rev-vdW-DF2": 4.64, "r²SCAN+rVV10": 5.14, "optB88-vdW": 3.93, "RPBE": 7.95, "range": "4.02 eV, 74% of their mean size (1.21 eV without RPBE)", "signs": "agree"}, "in_rev-vdW-DF2": {"bonded": "Al to 3 Al; O to 1 Al (×2); C to 1 Al", "bonds_to_the_slab_Å": {"Al1–Al(s)": [2.63, 2.89, 3.04], "O3–Al(s)": [1.94], "C7–Al(s)": [2.23], "O8–Al(s)": [1.9]}, "own_bonds_Å": {"Al1–Cl2": 2.11, "Al1–O3": 1.87, "O3–C4": 1.39, "C4–C5": 1.35, "C5–C7": 1.47, "Al1–O8": 1.85, "C7–O8": 1.47, "C7–C9": 1.52, "C9–F10": 1.36, "C9–F11": 1.36, "C9–F12": 1.36, "C4–C13": 1.51, "C13–F14": 1.36, "C13–F15": 1.36, "C13–F16": 1.35}, "bader_charge_e": "not given, as its basins were doubtful", "work_function_eV": {"clean": 4.06, "with_it": 4.67}, "largest_move_of_a_slab_atom_Å": 0.61, "poses_and_their_eV_above_it_on_the_structures_mesh": [["Al to 3 Al; O to 1 Al (×2); C to 1 Al", 0.0], ["Al to 3 Al; O to 1 Al (×2); C to 1 Al", 0.03], ["Al to 3 Al and 1 Cu; O to 1 Al (×2); C to 1 Al", 0.22]], "structure_Å": "Al1 0.00 0.00 2.22; Cl2 -0.54 -0.65 4.15; O3 0.00 1.86 2.09; C4 1.02 2.53 2.75; C5 2.29 2.07 2.84; H6 2.98 2.67 3.43; C7 2.85 0.84 2.25; O8 1.82 -0.13 1.88; C9 3.76 0.18 3.28; F10 3.14 -0.11 4.45; F11 4.29 -1.00 2.83; F12 4.81 1.00 3.57; C13 0.54 3.69 3.59; F14 0.01 3.27 4.76; F15 -0.45 4.40 2.96; F16 1.54 4.56 3.87; Al(s) -1.15 -0.78 -0.01; Al(s) 2.04 -0.63 0.06; Al(s) -0.25 2.03 0.18; Al(s) 3.96 1.47 0.43"}, "run_times": ["a search for a fragment's poses with the learned potential PET-MAD (126 atoms): 1,565 s on 16 vCPUs (AMD EPYC).", "relaxations with a learned potential, and not DFT (126 atoms): 38 s on one shared H100.", "rev-vdW-DF2 relaxation of a slab, 5 runs (110 to 126 atoms): 31 to 220 s each on 16 vCPUs (AMD EPYC).", "rev-vdW-DF2 single point on a slab, with a search for lower electronic states, 3 runs (110 to 126 atoms): 31 to 296 s each on 16 vCPUs (AMD EPYC).", "r²SCAN+rVV10 single point on a slab, with a search for lower electronic states, 2 runs (110 to 126 atoms): 165 to 331 s each on 16 vCPUs (AMD EPYC, Intel Xeon).", "optB88-vdW single point on a slab, with a search for lower electronic states, 2 runs (110 to 126 atoms): 66 to 130 s each on 16 vCPUs (AMD EPYC).", "RPBE single point on a slab, with a search for lower electronic states, 2 runs (110 to 126 atoms): 41 to 108 s each on 16 vCPUs (AMD EPYC).", "rev-vdW-DF2 force constants of an adsorbate by finite differences in the DFT code, 3 runs (126 atoms): 1,000 to 1,117 s each on 16 vCPUs (AMD EPYC)."]}